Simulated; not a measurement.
{"formula": "Na3Ca2NpSe6", "space_group": "C2/m", "property": "altermagnetism and spin splitting", "method": {"name": "r²SCAN+rVV10", "program": "dft", "known_error": "Its classing of a given order agreed with a second analysis for all 137 antiferromagnets in our tests, so it is as sure as the calculated order and structure."}, "notes": ["These values belong to the calculated collinear order, which may well not be the real one, and another order would have others.", "The values leave out spin–orbit coupling.", "The remaining notes are on the crystal's structure and ground state.", "A partly filled 5f shell has several states in r²SCAN, and a calculation can end in one that is up to 0.1 eV per atom above the lowest, with another gap and another ranking of the magnetic orders.", "The moments on neptunium are the spins alone, without the orbital moment, which opposes the spin and is usually as large or larger. The real moments on neptunium, and their order, may be quite different, or they may vanish.", "r²SCAN puts the filled 5f levels of neptunium too high and the empty ones too low, so the real gap may be much wider than r²SCAN's.", "r²SCAN+rVV10 can choose the wrong magnetic order, or give one to a crystal that really has none."], "values": {"is_altermagnet": false, "largest_spin_moment_within_a_sphere_μB": 2.63}, "structure": {"cell": {"a": 7.169, "b": 12.436, "c": 7.262, "beta": 109.25}, "sites": [["Na", "2a", 0, 0, 0], ["Na", "4g", 0, 0.3298, 0], ["Ca", "4h", 0, 0.1671, 0.5], ["Np", "2d", 0, 0.5, 0.5], ["Se", "4i", 0.264, 0, 0.7319], ["Se", "8j", 0.2365, 0.3422, 0.7353]], "relaxed_in": "r²SCAN+rVV10", "starting_structure": "a calculated one from the Alexandria database"}, "ground_state": {"method": "r²SCAN+rVV10", "program": "dft", "energy_above_hull_meV_per_atom": 22, "magnetic_order": "antiferromagnetic"}, "notes_on_the_results": {"notes": ["In the calculated order, spins are opposed in 2/3 of the Np–Np pairs at 7.17 Å and in none at 7.26 Å. The real crystal's pattern can be another.", "It isn't an altermagnet, since a translation takes one spin's atoms to the other's, which makes the two spins' bands the same at every k-point. None of the orders that were searched is one."]}}